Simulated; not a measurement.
{"formula": "La5Ir2Pt", "space_group": "Cmcm", "property": "relaxed structure and formation energy", "method": {"name": "r²SCAN", "program": "our DFT code", "known_error": "On alloys and other crystals with few anions or none in our tests, it missed measured formation enthalpies by 0.05 eV per atom and volumes by 1.5% on average. Its competing phases and elements may have used any of our builds. Put on one zero, their energies agreed within 0.13 meV per atom in nine of ten, but about one magnetic run in fifty ended in another state."}, "notes": ["A learned potential took the relaxation's first steps, and DFT finished it. No distortion of lower symmetry was looked for, except any that an order of spins or orbitals brings, so the crystal may be unstable against one.", "The values with spin–orbit coupling rest on a further run, with no atom moved. All the others leave it out. In our tests on six compounds, our DFT code and VASP differed by 0.01 eV per atom on average in the coupling's effect on the formation energy.", "The hull is built from a list of measured and predicted phases of these elements, in the same method. Most of those were relaxed by a learned potential and then loosely by DFT, which in a few left the potential's cell as it was.", "In our tests the cohesive energies of 22 transition metals missed by 0.4 eV per atom on average, and a compound carries its elements' errors in proportion.", "The states at the Fermi level are averaged over about 0.1 eV.", "A label such as La1 counts that element's sites, in the structure's order.", "The formation energy is relative to double hcp La, fcc Ir and fcc Pt.", "Our list of phases has no other structure of this formula, so none was compared."], "values": {"formation_energy_eV_per_atom": -0.761, "energy_above_hull_meV_per_atom": 71, "cohesive_energy_eV_per_atom": 5.71, "band_gap_eV": 0.0, "states_at_fermi_level_per_eV_per_atom": 0.64, "unenhanced_sommerfeld_coefficient_mJ_per_K2_per_mol_of_atoms": 1.5, "density_g_per_cm3": 7.69, "volume_Å3_per_atom": 34.4, "magnetic_order": "none", "formation_energy_with_spin_orbit_eV_per_atom": -0.728, "band_gap_with_spin_orbit_eV": 0.0, "states_at_fermi_level_with_spin_orbit_per_eV_per_atom": 0.62, "dimensions_of_bonding": 3, "is_polar": false, "nearest_neighbours_Å": {"La–Ir": 2.79, "La–Pt": 2.93}, "neighbours": {"La1": "2 Pt at 2.93 Å, 2 Ir at 3.00 Å and 4 La at 4.04 Å", "La2": "2 Ir at 2.79 and 2.80 Å, 1 Pt at 2.94 Å and 3 La (1 at 3.57, 1 at 3.81 and 1 at 3.84 Å)", "La3": "3 Ir (2 at 2.89 and 1 at 3.02 Å), 1 Pt at 3.06 Å and 9 La at 3.81 to 4.20 Å", "Ir": "6 La at 2.79 to 3.02 Å [octahedron, angles 79 to 100°]", "Pt": "6 La (2 at 2.93, 2 at 2.94 and 2 at 3.06 Å)"}, "lowest_mixture_of_other_formulas": [{"formula": "La2Ir", "space_group": "Pnma", "share_of_atoms": 0.75, "formation_energy_eV_per_atom": -0.685, "structure_is_from": "Alexandria"}, {"formula": "LaPt", "space_group": "Cmcm", "share_of_atoms": 0.25, "formation_energy_eV_per_atom": -1.273, "structure_is_from": "the Materials Project"}], "energy_above_that_mixture_meV_per_atom": 71}, "structure": {"cell": {"a": 5.758, "b": 13.413, "c": 14.252}, "sites": [["La", "4c", 0, 0.2418, 0.25], ["La", "8f", 0, 0.0527, 0.6152], ["La", "8f", 0, 0.3313, 0.5637], ["Ir", "8f", 0, 0.1476, 0.0591], ["Pt", "4c", 0, 0.7816, 0.25]], "relaxed_in": "r²SCAN", "before_relaxation": {"source": "a calculated one from the Alexandria database", "space_group": "Cmcm", "cell": {"a": 5.788, "b": 13.32, "c": 14.278}, "sites": [["La", "4c", 0, 0.2428, 0.25], ["La", "8f", 0, 0.0533, 0.616], ["La", "8f", 0, 0.3335, 0.5628], ["Ir", "8f", 0, 0.149, 0.0589], ["Pt", "4c", 0, 0.7785, 0.25]]}}, "notes_on_the_results": {"notes": ["No lower state came from starting with parallel or opposed spins."]}, "run_times": {"relaxation_and_ground_state": ["The learned potential PET-MAD, first guess at the structure, which DFT may not use (16 atoms): 11 s on 4 vCPUs (AMD EPYC).", "Our DFT code, r²SCAN single point, 2 runs (16 atoms): 28 s (80 k-points, light settings) and 66 s (16 k-points, spin-polarised) on 4 vCPUs (Intel Xeon).", "Our DFT code, r²SCAN single point, 11 runs (16 atoms): from 11 s to 80 s (both of those: 80 k-points, spin-polarised, light settings) on 16 vCPUs, summing to 7.9 min.", "Our DFT code, r²SCAN relaxation (16 atoms, 80 k-points, 6 steps): 14 s on 16 vCPUs (AMD EPYC).", "Our DFT code, r²SCAN single point with band energies (16 atoms, 80 k-points, bands at 99 k-points): 21 s on 16 vCPUs (AMD EPYC).", "Our DFT code, r²SCAN single point with density of states (16 atoms, 30 k-points, 240-point k-mesh for the density of states): 25 s on 16 vCPUs (Intel Xeon).", "Our DFT code, r²SCAN+SOC single point with density of states (16 atoms, 30 k-points, 240-point k-mesh for the density of states): 2.5 min on 16 vCPUs (Intel Xeon).", "Together these used 3.2 vCPU-hours."]}}